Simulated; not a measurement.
{"film": "amorphous In–Ga oxide (In:Ga = 1:2)", "defect": "one added H", "method": "Plane-wave PAW DFT in VASP 6.6.1, with the potentials In_d, Ga_d_GW, Zn, O and H, at 450 eV, in a periodic amorphous cell of about 72 metal atoms, made self-consistent at the one k-point (¼, ¼, ¼). Each run begins with a rough one in PBEsol, which in a charged cell gives a BRMIX warning, as it starts from neutral atoms. Every run is a single point at a structure that r²SCAN relaxed in our DFT code, in a cell that a learned potential had quenched. A defect's structure is a minimum from a search about one site. It needn't be the lowest there, nor its charge the stable one. The cell has one defect for about 100 O, and a uniform background cancels any charge. Its O are matched to the perfect film's by the least movement, which also names any vacant site, and a distance from the defect is from the nearest of that site and its H. r²SCAN and LAK are meta-GGAs, and HSE06 is a screened hybrid. A shift is a core electron's binding energy, as XPS sees it, less its element's mean in the perfect cell. An initial-state shift has no hole, and is that of the depth of r²SCAN's 1s level, for the metals too. A shift with the hole comes from the cost in total energy of taking an electron from one atom's O 1s, In 3d, Ga 2p or Zn 2p shell and out of the cell, while the valence electrons relax, without spin, and the atoms and the other core electrons are held. That cost less the 1s level's depth is set against its mean over eight O, or two atoms of that metal, drawn at random from the perfect cell, and the difference is added to the initial-state shift. A defect's cell is aligned with the perfect one on the levels of the half of the atoms that lie furthest from the defect. The atoms described are any hydroxyl's O, the nearest metal to any H on metal and, where electrons are trapped, the nearby metal or pair of metals whose spheres gain most s electrons in r²SCAN. Beside an H, those must also match the metals that hold the electrons in our DFT code. If that leaves no O or no metal, the most changed one is added, which is that within 4 Å whose 1s level the defect moves most, up or down. In, Ga and Zn count as bonded to O within 2.65, 2.35 and 2.5 Å, and to H within 2.45, 2.2 and 2.25, and H to O within 1.3.", "film's_making": "The film is modelled by 8 cubic, periodic and stoichiometric cells of 180 atoms, with no surface and no hydrogen of their own. A learned potential cooled each from a melt, at 10 K/ps from 1,900 to 700 K, at no pressure. r²SCAN relaxed the cells to zero pressure, though a cube keeps a shear stress of about 1 GPa, and aged them: it put a vacancy (neutral, and +2) or a proton at each O, or a hydride beside each metal atom, relaxed, undid that and relaxed again, and kept any form that was over 0.04 eV lower with no O–O or metal–metal bond. A wider search can still find lower ones. A sputtered or ALD film isn't made so, and its structure may differ.", "known_errors": "An initial-state shift can have the wrong sign beside a defect: in our first 450 or so defects, r²SCAN's hole added 0.4 to 1.0 eV at a hydroxyl, and took 0.3 to 1.0 eV from a metal with trapped electrons, 0.2 ± 0.1 from a hydride's metal and 0.1 ± 0.2 from an O beside a vacancy. Beside a charged defect that was alone, with no free carriers, the shifts would be roughly 0.2 eV higher for each positive charge and lower for each negative one, which can be 100% of them, and that isn't added. The few drawn atoms leave the zero of the shifts with a hole unsure by about 0.04 eV, or 8% of a shift of 0.5 eV. In five defects' cells, a cutoff of 600 eV or four k-points moved r²SCAN's shifts by at most 0.01 eV, or 2% of their mean size. Between gases, such shifts were within about 5% of those of PySCF with all electrons, though each metal had only two or three gases. No larger cell was tried, and no second code has repeated a film.", "lab_check": "Against hydroxyls' measured O 1s shifts in eight crystalline hydroxides and oxyhydroxides, r²SCAN's were 14% (0.16 eV) off on average, mostly too small, which passes our bar of 25%. LAK's and HSE06's were 12% off. In amorphous InGaZnO₄, ZnGa₂O₄ and ZnAl₂O₄, seven separations of O 1s from a metal's line, less the same in that metal's own oxide, were 92% (0.23 eV) off in r²SCAN, which misses that bar, though the sources themselves scatter by 0.1 to 0.3 eV. The shifts of metal–metal bonds in GaSe and InSe had the right sign and were 33% too small, but are too few for a test. No shift at a vacancy or a hydride was checked.", "series": "XPS shifts: added H atoms in amorphous In–Ga oxide (In:Ga = 1:2)", "cell": {"name": "cell 8, site 147", "atoms_with_no_defect": "In24 Ga48 O108", "side_Å": 13.18, "film's_density_g/cm³": 5.82}, "charge": "−1", "hydrogen_is": "H on metal", "atoms_within_4_Å_of_the_defect_or_described_below,_by_their_numbers_in_this_cell,_xyz_in_Å": "H 180: 0.00 0.00 0.00; Ga 29: 0.53 -0.59 -1.42; Ga 34: 0.48 0.50 1.64; O 76: -0.55 -1.05 1.99; O 169: 2.16 0.64 0.69; O 147: -1.08 -0.03 -2.23; O 117: 1.09 1.19 -2.14; O 130: -0.79 1.92 1.71; O 80: 0.12 -2.51 -1.03; Ga 27: 2.09 1.83 -0.75; O 142: -2.99 0.84 -0.11; Ga 50: -2.08 2.32 0.37; O 92: 2.41 -1.02 -1.75; In 21: -0.11 -2.93 1.17; Ga 49: -0.83 1.81 -2.53; O 108: -1.16 2.97 -1.13; In 13: -2.98 -0.62 -1.69; O 136: -2.98 -1.90 -0.05; O 106: 1.32 3.34 -0.08; O 141: 1.58 0.51 3.20; O 148: 2.62 -2.59 0.50", "about_this_form": ["This form came from a search for H on metal, which usually isn't the lowest at this charge: in r²SCAN a hydroxyl beside a metal–metal bond is often lower.", "The film doesn't go back once this defect is undone, so its changes include a lasting rearrangement."], "atoms": [{"line": "O 1s of atom 169", "is": "the most changed O within 4 Å", "neighbours_(and_how_many_O_each_metal_has)": "Ga at 1.88 Å (4 O), Ga at 1.93 Å (4 O), In at 2.15 Å (5 O)", "from_the_defect_Å": 2.35, "in_the_perfect_film": "Ga at 1.86 Å (4 O), Ga at 1.93 Å (4 O), Ga at 1.96 Å (5 O)", "moved_from_there_Å": 0.89, "initial-state_shift_in_r²SCAN_eV": -0.12, "of_which_the_change_from_the_perfect_film_eV": -0.73, "shift_with_the_hole_eV": {"r²SCAN": -0.3, "LAK": -0.32, "HSE06": -0.31}}, {"line": "Ga 2p of atom 29", "is": "the nearest metal to an H on metal", "neighbours": "O at 1.89, 1.96, 2.00 and 2.01 Å; H at 1.63 Å; nearest metal Ga at 2.96 Å", "from_the_defect_Å": 1.63, "in_the_perfect_film": "O at 1.86, 1.92, 1.96, 1.96 and 2.10 Å; nearest metal Ga at 2.81 Å", "moved_from_there_Å": 0.27, "initial-state_shift_in_r²SCAN_eV": 0.07, "of_which_the_change_from_the_perfect_film_eV": -0.2, "shift_with_the_hole_eV": {"r²SCAN": -0.2, "LAK": -0.14, "HSE06": -0.21}}], "other_atoms_within_4_Å": {"columns": "the atom (and its neighbours), its distance from the defect in Å, its initial-state shift in r²SCAN, and the change in that from the perfect film, in eV", "rows": ["Ga 34 (4 O and 1 H, was 4 O) 1.78 0.26 -0.21", "O 76 (InGa2) 2.32 0.25 -0.32", "O 147 (InGa2) 2.48 -0.73 -0.27", "O 117 (Ga4) 2.68 -0.41 -0.14", "O 130 (Ga3) 2.69 0.37 -0.20", "O 80 (In2Ga2) 2.72 0.21 -0.14", "Ga 27 (4 O) 2.88 -0.48 -0.35", "O 142 (In2Ga) 3.11 -0.52 -0.01", "Ga 50 (4 O) 3.14 -0.18 -0.02", "O 92 (InGa2) 3.15 -0.32 -0.18", "In 21 (5 O) 3.16 0.43 -0.03", "Ga 49 (5 O) 3.22 -0.65 -0.19", "O 108 (Ga3) 3.38 -0.10 -0.11", "In 13 (5 O) 3.48 -0.37 -0.05", "O 136 (In2Ga) 3.53 -0.31 0.02", "O 106 (InGa2) 3.60 -0.44 -0.21", "O 141 (In2Ga) 3.61 -0.05 -0.72", "O 148 (InGa2) 3.72 0.14 -0.03"]}, "initial-state_shifts_in_r²SCAN_of_the_cell's_108_O": {"mean_change_from_the_perfect_film_of_the_13_within_4_Å_eV": -0.23, "greatest_eV": {"here": 0.98, "at_the_same_sites_in_the_perfect_film": 0.97}, "number_over_+0.8_eV": {"here": 3, "at_the_same_sites_in_the_perfect_film": 3}}, "rough_addition_to_the_shifts_beside_the_defect_if_it_were_alone,_with_no_background_or_free_carriers,_as_a_point_charge_in_the_film's_calculated_static_permittivity_eV": -0.2, "mean_seconds_for_one_hole_on_16_vCPUs,_with_the_last_two_starting_from_r²SCAN's_orbitals": {"the start in PBEsol": 278, "r²SCAN": 420, "LAK": 580, "HSE06": 3213}, "run_times": ["r²SCAN ground state, with core levels and field gradients, in VASP, 2 runs (180 to 181 atoms): 726 to 852 s each on 16 vCPUs (AMD EPYC).", "single points with a core hole in r²SCAN, then LAK, then HSE06, in VASP, 2 runs (181 atoms): 4,154 to 4,832 s each on 16 vCPUs (AMD EPYC).", "LAK ground state, with core levels and field gradients, in VASP (181 atoms): 1,137 s on 16 vCPUs (AMD EPYC).", "HSE06 ground state, with core levels and field gradients, in VASP (181 atoms): 4,504 s on 16 vCPUs (AMD EPYC)."]}